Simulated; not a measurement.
{"material": "CuPd(110) on HfSiO₄(100) (zircon structure)", "family": "metal films on oxides and halides", "design": {"metal": "CuPd(110)", "substrate": "HfSiO4(100)"}, "interface": "CuPd(110) on HfSiO₄(100) (zircon structure)", "metal_structure": "caesium chloride", "model": "A clean film on a clean face, at 0 K. It is strained to a common cell with at least six of its atoms to a layer, and never to a smaller one or a multiple of that, even where the two lattices match, so it usually meets the face at many different sites. The work of adhesion is the work to part them, or twice the metal's surface energy if that is less. The contact angle follows from it by the Young–Dupré equation.", "method": "r²SCAN+rVV10 with PAW at 450 eV, in the DFT code. The learned potential PET-MAD searched for the face's reconstruction and the film's placing, and DFT relaxed the lowest that it found, with the ceramic's lower half held and the film's outer layers rigid. There is no dipole correction. Each material's crystal and surface energy, and an insulator's band edges, were calculated once beforehand, and aren't among this design's timed runs.", "check_against_measurements": {"summary": "The work of adhesion was compared with published wetting, mostly read at second hand (Harding 1970, Ogino 1973, Li 1992, Gladkikh 2015, and others). Nearly all is of liquid drops, whose works were divided by 0.78, the median ratio of the liquids' measured tensions to the calculated surface energies. On 46 pairs, changes were 0.73 J/m² off, against 0.84 for predicting none, but changes of substrate alone were no better than predicting none, and Fe, Co and Ni on silica came out about 1 J/m² too low. So the least change is supported only for a change of metal. A single contact angle, fitted to all pairs, does better, at 0.60. Pairs that reacted in the laboratory were left out, though some are allowed here, such as Ti on MgO. The angle was not scored, and the height and the barrier are unchecked. Three pairs that were found later, on Y₂O₃ and BaTiO₃, were missed by 0.4 to 0.6 J/m², and leave those figures nearly as they are. Only 16 of the listed crystals were compared, so the rest are unchecked, as are films of Sb, Bi and compounds.", "properties": {"work of adhesion": {"bar": "missed, with an error in a change of 0.73 J/m² where at most 0.45 was allowed, and 73% of signs right where 80% were needed", "least_change_taken_as_resolved": "0.8 J/m²"}}, "failed": {"a work of adhesion's change between two substrates": "an error in a change of 0.68 J/m², against a bar of 0.45 and 0.60 for predicting no change"}}, "warnings": ["The film is perfectly ordered, and none of its elements is let gather at a face. Its contact angle is only formal."], "work_of_adhesion_J_per_m2": 1.0, "work_to_part_J_per_m2": 1.0, "work_to_part_before_sides_relax_J_per_m2": 1.23, "work_to_part_by_PET_MAD_J_per_m2": 0.64, "given_back_as_sides_relax_J_per_m2": {"film": 0.03, "ceramic": 0.2}, "contact_angle_degrees": 119, "metal_surface_energy_J_per_m2": 1.95, "ceramic_surface_energy_mean_of_both_faces_J_per_m2": 1.37, "first_layer_above_highest_ceramic_atom_angstrom": 1.84, "first_layer_to_nearest_ceramic_atom": {"Cu–O": {"least_angstrom": 1.95, "mean_angstrom": 2.61, "film_atoms": 6, "film_atoms_near_the_least": 3, "near_means_within_angstrom": 0.35}, "Cu–Hf": {"least_angstrom": 3.09, "mean_angstrom": 3.53, "film_atoms": 6, "film_atoms_near_the_least": 3, "near_means_within_angstrom": 0.35}, "Cu–Si": {"least_angstrom": 3.11, "mean_angstrom": 3.5, "film_atoms": 6, "film_atoms_near_the_least": 3, "near_means_within_angstrom": 0.35}, "Pd–O": {"least_angstrom": 2.17, "mean_angstrom": 2.66, "film_atoms": 6, "film_atoms_near_the_least": 3, "near_means_within_angstrom": 0.35}, "Pd–Hf": {"least_angstrom": 3.12, "mean_angstrom": 3.49, "film_atoms": 6, "film_atoms_near_the_least": 3, "near_means_within_angstrom": 0.35}, "Pd–Si": {"least_angstrom": 3.18, "mean_angstrom": 3.54, "film_atoms": 6, "film_atoms_near_the_least": 3, "near_means_within_angstrom": 0.35}}, "in_the_top_angstrom_of_a_cell_of_the_bare_face": "2 O", "area_angstrom2": 78.3, "film_principal_strains": [0.0437, 0.0054], "angle_as_laid_between_film_shortest_in_plane_bond_and_face_shortest_repeat_degrees": 55.7, "k_mesh": [4, 2, 1], "electron_barrier_with_HSE06_edges_eV": 2.93, "ceramic_HSE06_gap_on_its_mesh_eV": 7.3, "barrier_range_over_the_middle_atoms_eV": 0.42, "barrier_definition": "The bulk's HSE06 conduction edge, lined up on the electrostatic potential at the slab's middle atoms, less the slab's r²SCAN+rVV10 Fermi level. The range is the span of those atoms' line-ups. That span is between single sites of a thin, relaxed slab, and isn't the mean's error. In 173 test designs the innermost atoms alone moved the mean by at most about 0.25 eV.", "bulk_HSE06_and_r2SCAN_edges_seconds_on_16_CPUs": 36, "crystals": ["CuPd is indexed in Pm-3m, with a = 2.966 Å, as DFT relaxed it. It started from the Crystallography Open Database's entry 9008813, which PET-MAD relaxed first."], "structure_relaxed_by_PET_MAD": {"cell_angstrom": [[5.964, 0.0, 0.0], [0.0, 13.133, 0.0], [0.0, 0.0, 28.074]], "elements": ["O", "O", "O", "O", "Hf", "Hf", "Si", "Si", "O", "O", "O", "O", "Hf", "Hf", "Si", "Si", "O", "O", "O", "O", "O", "O", "O", "O", "O", "O", "O", "O", "Hf", "Hf", "Si", "Si", "O", "O", "O", "O", "Hf", "Hf", "Si", "Si", "O", "O", "O", "O", "O", "O", "O", "O", "O", "O", "O", "O", "Hf", "Hf", "O", "O", "Si", "Si", "O", "O", "Hf", "Hf", "Si", "Si", "O", "O", "O", "O", "O", "O", "O", "O", "Pd", "Pd", "Pd", "Pd", "Pd", "Pd", "Cu", "Cu", "Cu", "Cu", "Cu", "Cu", "Pd", "Pd", "Pd", "Pd", "Pd", "Pd", "Cu", "Cu", "Cu", "Cu", "Cu", "Cu", "Pd", "Pd", "Pd", "Pd", "Pd", "Pd", "Cu", "Cu", "Cu", "Cu", "Cu", "Cu", "Pd", "Pd", "Pd", "Pd", "Pd", "Pd", "Cu", "Cu", "Cu", "Cu", "Cu", "Cu"], "positions_angstrom": [[2.48, 1.641, 5.5], [2.48, 8.208, 5.5], [3.483, 4.925, 5.5], [3.483, 11.491, 5.5], [5.156, 4.925, 6.723], [5.156, 11.491, 6.723], [3.689, 1.642, 6.557], [3.689, 8.208, 6.557], [4.838, 2.825, 6.553], [4.838, 9.391, 6.553], [4.838, 0.458, 6.553], [4.838, 7.025, 6.553], [0.808, 1.642, 6.723], [0.808, 8.208, 6.723], [2.274, 4.925, 6.557], [2.274, 11.491, 6.557], [1.126, 6.108, 6.553], [1.126, 12.674, 6.553], [1.126, 3.742, 6.553], [1.126, 10.308, 6.553], [2.705, 1.642, 7.901], [2.705, 8.208, 7.901], [3.259, 4.925, 7.901], [3.259, 11.492, 7.901], [5.618, 4.925, 8.747], [5.618, 11.492, 8.747], [0.346, 1.642, 8.747], [0.346, 8.208, 8.747], [2.237, 1.642, 9.956], [2.237, 8.208, 9.956], [0.746, 4.925, 9.956], [0.746, 11.492, 9.956], [1.82, 6.139, 9.956], [1.82, 12.706, 9.956], [1.82, 3.711, 9.956], [1.82, 10.277, 9.956], [3.728, 4.925, 9.956], [3.728, 11.492, 9.956], [5.219, 1.642, 9.956], [5.219, 8.208, 9.956], [4.144, 2.856, 9.956], [4.144, 9.423, 9.956], [4.144, 0.427, 9.956], [4.144, 6.994, 9.956], [5.641, 4.928, 11.19], [5.642, 11.493, 11.197], [0.324, 1.637, 11.194], [0.324, 8.217, 11.194], [2.666, 1.623, 12.051], [2.666, 8.233, 12.051], [3.292, 4.932, 12.027], [3.3, 11.494, 12.044], [5.211, 4.928, 13.218], [5.197, 11.497, 13.225], [4.833, 2.841, 13.276], [4.813, 9.415, 13.345], [3.713, 1.654, 13.305], [3.714, 8.203, 13.305], [4.816, 0.445, 13.343], [4.835, 7.018, 13.275], [0.763, 1.652, 13.224], [0.763, 8.205, 13.223], [2.262, 4.928, 13.297], [2.245, 11.495, 13.291], [1.149, 6.126, 13.312], [1.143, 12.698, 13.305], [1.147, 3.732, 13.307], [1.143, 10.292, 13.309], [2.578, 1.731, 14.461], [2.577, 8.129, 14.46], [3.432, 4.928, 14.406], [3.382, 11.503, 14.442], [7.312, 13.753, 16.322], [7.326, 9.336, 16.341], [7.344, 18.107, 16.351], [4.5, 13.692, 16.351], [4.507, 9.398, 16.341], [4.479, 18.108, 16.337], [5.878, 15.922, 16.283], [5.964, 11.547, 16.318], [5.879, 7.177, 16.294], [8.917, 15.881, 16.282], [8.836, 11.551, 16.332], [8.928, 7.219, 16.285], [7.401, 15.855, 18.379], [7.432, 11.46, 18.408], [7.409, 7.084, 18.379], [4.41, 15.838, 18.393], [4.422, 11.473, 18.396], [4.404, 7.084, 18.396], [5.931, 13.64, 18.412], [5.915, 9.269, 18.416], [5.89, 18.029, 18.396], [8.891, 13.654, 18.367], [8.909, 9.268, 18.37], [8.888, 18.017, 18.381], [7.407, 13.685, 20.477], [7.407, 9.308, 20.477], [7.407, 18.063, 20.477], [4.425, 13.685, 20.477], [4.425, 9.308, 20.477], [4.425, 18.063, 20.477], [5.916, 15.874, 20.477], [5.916, 11.496, 20.477], [5.916, 7.119, 20.477], [8.898, 15.874, 20.477], [8.898, 11.496, 20.477], [8.898, 7.119, 20.477], [7.407, 15.874, 22.574], [7.407, 11.496, 22.574], [7.407, 7.119, 22.574], [4.425, 15.874, 22.574], [4.425, 11.496, 22.574], [4.425, 7.119, 22.574], [5.916, 13.685, 22.574], [5.916, 9.308, 22.574], [5.916, 18.063, 22.574], [8.898, 13.685, 22.574], [8.898, 9.308, 22.574], [8.898, 18.063, 22.574]]}, "structure_relaxed_by_DFT": {"cell_angstrom": [[5.964, 0.0, 0.0], [0.0, 13.133, 0.0], [0.0, 0.0, 28.074]], "elements": ["O", "O", "O", "O", "Hf", "Hf", "Si", "Si", "O", "O", "O", "O", "Hf", "Hf", "Si", "Si", "O", "O", "O", "O", "O", "O", "O", "O", "O", "O", "O", "O", "Hf", "Hf", "Si", "Si", "O", "O", "O", "O", "Hf", "Hf", "Si", "Si", "O", "O", "O", "O", "O", "O", "O", "O", "O", "O", "O", "O", "Hf", "Hf", "O", "O", "Si", "Si", "O", "O", "Hf", "Hf", "Si", "Si", "O", "O", "O", "O", "O", "O", "O", "O", "Pd", "Pd", "Pd", "Pd", "Pd", "Pd", "Cu", "Cu", "Cu", "Cu", "Cu", "Cu", "Pd", "Pd", "Pd", "Pd", "Pd", "Pd", "Cu", "Cu", "Cu", "Cu", "Cu", "Cu", "Pd", "Pd", "Pd", "Pd", "Pd", "Pd", "Cu", "Cu", "Cu", "Cu", "Cu", "Cu", "Pd", "Pd", "Pd", "Pd", "Pd", "Pd", "Cu", "Cu", "Cu", "Cu", "Cu", "Cu"], "positions_angstrom": [[2.48, 1.641, 5.5], [2.48, 8.208, 5.5], [3.483, 4.925, 5.5], [3.483, 11.491, 5.5], [5.156, 4.925, 6.723], [5.156, 11.491, 6.723], [3.689, 1.642, 6.557], [3.689, 8.208, 6.557], [4.838, 2.825, 6.553], [4.838, 9.391, 6.553], [4.838, 0.458, 6.553], [4.838, 7.025, 6.553], [0.808, 1.642, 6.723], [0.808, 8.208, 6.723], [2.274, 4.925, 6.557], [2.274, 11.491, 6.557], [1.126, 6.108, 6.553], [1.126, 12.674, 6.553], [1.126, 3.742, 6.553], [1.126, 10.308, 6.553], [2.705, 1.642, 7.901], [2.705, 8.208, 7.901], [3.259, 4.925, 7.901], [3.259, 11.492, 7.901], [5.618, 4.925, 8.747], [5.618, 11.492, 8.747], [0.346, 1.642, 8.747], [0.346, 8.208, 8.747], [2.237, 1.642, 9.956], [2.237, 8.208, 9.956], [0.746, 4.925, 9.956], [0.746, 11.492, 9.956], [1.82, 6.139, 9.956], [1.82, 12.706, 9.956], [1.82, 3.711, 9.956], [1.82, 10.277, 9.956], [3.728, 4.925, 9.956], [3.728, 11.492, 9.956], [5.219, 1.642, 9.956], [5.219, 8.208, 9.956], [4.144, 2.856, 9.956], [4.144, 9.423, 9.956], [4.144, 0.427, 9.956], [4.144, 6.994, 9.956], [5.629, 4.925, 11.169], [5.632, 11.492, 11.179], [0.333, 1.635, 11.177], [0.333, 8.215, 11.177], [2.669, 1.626, 12.016], [2.669, 8.224, 12.015], [3.287, 4.925, 11.99], [3.3, 11.492, 12.004], [5.202, 4.925, 13.22], [5.195, 11.492, 13.244], [4.835, 2.842, 13.236], [4.808, 9.411, 13.295], [3.718, 1.654, 13.266], [3.719, 8.196, 13.266], [4.808, 0.44, 13.296], [4.835, 7.009, 13.236], [0.763, 1.65, 13.239], [0.763, 8.201, 13.239], [2.249, 4.925, 13.252], [2.237, 11.492, 13.242], [1.144, 6.125, 13.252], [1.145, 12.701, 13.247], [1.144, 3.726, 13.252], [1.145, 10.283, 13.247], [2.58, 1.742, 14.415], [2.58, 8.112, 14.413], [3.419, 4.925, 14.357], [3.37, 11.493, 14.391], [7.304, 13.7, 16.253], [7.302, 9.312, 16.249], [7.341, 18.072, 16.309], [4.499, 13.648, 16.289], [4.498, 9.362, 16.287], [4.476, 18.071, 16.257], [5.883, 15.879, 16.235], [5.954, 11.506, 16.242], [5.883, 7.132, 16.235], [8.904, 15.814, 16.233], [8.843, 11.505, 16.282], [8.902, 7.198, 16.237], [7.406, 15.885, 18.302], [7.412, 11.5, 18.324], [7.406, 7.116, 18.303], [4.397, 15.873, 18.31], [4.409, 11.5, 18.316], [4.397, 7.128, 18.31], [5.916, 13.69, 18.336], [5.916, 9.312, 18.335], [5.874, 18.067, 18.321], [8.883, 13.688, 18.285], [8.882, 9.312, 18.283], [8.897, 18.067, 18.303], [7.396, 13.684, 20.372], [7.396, 9.306, 20.372], [7.396, 18.061, 20.372], [4.414, 13.684, 20.372], [4.414, 9.306, 20.372], [4.414, 18.061, 20.372], [5.905, 15.872, 20.372], [5.905, 11.495, 20.372], [5.905, 7.117, 20.372], [8.887, 15.872, 20.372], [8.887, 11.495, 20.372], [8.887, 7.117, 20.372], [7.396, 15.872, 22.47], [7.396, 11.495, 22.47], [7.396, 7.117, 22.47], [4.414, 15.872, 22.47], [4.414, 11.495, 22.47], [4.414, 7.117, 22.47], [5.905, 13.684, 22.47], [5.905, 9.306, 22.47], [5.905, 18.061, 22.47], [8.887, 13.684, 22.47], [8.887, 9.306, 22.47], [8.887, 18.061, 22.47]]}, "run_times": ["search of a film's placings with PET-MAD (120 atoms): 86 s on 16 vCPUs (Intel Xeon).", "r²SCAN+rVV10 relaxation of a slab, 5 runs (48 to 120 atoms): 55 to 292 s each on 16 vCPUs (AMD EPYC, Intel Xeon).", "r²SCAN+rVV10 levels of a slab (120 atoms): 120 s on 16 vCPUs (AMD EPYC)."]}